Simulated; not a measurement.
{"formula": "MnSn", "space_group": "P6/mmm", "property": "a calculation that gave no result", "of": {"calculation": "magnetocrystalline anisotropy", "settings": {"functional": "r2SCAN", "self-consistent": false}}, "method": {"name": "magnetocrystalline anisotropy, for the crystal as relaxed in r²SCAN", "program": "dft"}, "notes": ["The remaining notes are on the crystal's structure and ground state.", "r²SCAN puts grey tin, the reference for Sn, about 0.1 eV per atom too far below white tin, the metal (against the real difference in Mehl et al., arXiv:2010.07168). So a metal's formation energy can be about 0.1 eV too high for each Sn atom, as our fit to measured intermetallics also finds, with a wide scatter. That changes its energy above the hull only where elemental Sn is a competing phase.", "r²SCAN can give a metal moments that are too large, or that the real one lacks, and can choose the wrong order.", "r²SCAN's large moments on Mn made several metals' volumes over 5% too large in our tests."], "caution": "The crystal's structure or ground state is in some doubt; see the notes after the results.", "structure": {"cell": {"a": 5.524, "c": 4.559}, "sites": [["Mn", "3f", 0.5, 0, 0], ["Sn", "1a", 0, 0, 0], ["Sn", "2d", "1/3", "2/3", 0.5]], "relaxed_in": "r²SCAN", "starting_structure": "a calculated one from the Open Quantum Materials Database"}, "ground_state": {"method": "r²SCAN", "program": "dft", "energy_above_hull_meV_per_atom": 10, "magnetic_order": "antiferromagnetic"}, "notes_on_the_results": {"notes": ["The anisotropy is not settled, since the spins' response to spin–orbit coupling comes out unstable. An unstable response may be the method's fault, or the calculated collinear order may be no minimum.", "The remaining notes are on the crystal's structure and ground state.", "In its magnetic order, a distortion strains the crystal by up to 0.3% and shifts atoms by up to 0.05 Å, which is averaged out in the structure that is given."]}, "run_times": {"this_calculation": ["r²SCAN single point with force-theorem magnetic anisotropy (12 atoms, 160 k-points, spin-polarised): 3.4 min on 16 vCPUs (Intel Xeon).", "pymatgen, Ewald sums of magnetic dipoles: 2 s on 4 vCPUs (Intel Xeon).", "r²SCAN single point with force-theorem magnetic anisotropy, stopped by an error, 3 runs (12 atoms, 160 k-points, 1,280-point k-mesh for the non-self-consistent bands, spin-polarised): 4.2 to 5.8 min each on 16 vCPUs (AMD EPYC), summing to 14 min.", "Together these used 4.8 vCPU-hours."]}}